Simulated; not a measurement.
{"formula": "Na2AuTeI6", "space_group": "P1", "property": "magnetic ground state among collinear orders", "method": {"name": "r²SCAN+rVV10", "program": "dft", "known_error": "On insulators without a U in our tests, it told rightly whether a magnet has a net moment or is an antiferromagnet in 124 of 135, missed measured ordered moments by 0.4 μB on average, and gave an order to 9 of 22 that really have none. Its competing phases and elements may have used any of our builds. Put on one zero, their energies agreed within 0.13 meV per atom in nine of ten, but about one magnetic run in fifty ended in another state."}, "notes": ["The moments are spins alone, and a site's is that within a sphere whose radius is about 0.4 of its atom's shortest bond.", "A label such as I3 counts that element's sites, in the structure's order.", "The values with spin–orbit coupling rest on a further run, with no atom moved and the spins started along c. All the others leave it out.", "The ground state's band edges weren't searched for again with spin–orbit coupling, so its gap with that may be too wide. The ground state's two gaps alone don't show whether spin–orbit coupling has inverted the bands.", "Where the moments lie on non-metals, the gap in r²SCAN+rVV10 can be far narrower than a hybrid functional's."], "caution": "Some of these results are doubtful; see the notes after them.", "structure": {"cell": {"a": 7.352, "b": 7.86, "c": 8.209, "alpha": 67.27, "beta": 67.73, "gamma": 64.41}, "sites": [["Na", "1a", 0, 0, 0], ["Na", "1a", 0.4497, 0.5136, 0.5105], ["Au", "1a", 0.1621, 0.1654, 0.4611], ["Te", "1a", 0.6597, 0.6669, 0.9666], ["I", "1a", 0.0275, 0.7814, 0.7288], ["I", "1a", 0.2761, 0.5708, 0.1927], ["I", "1a", 0.3823, 0.1012, 0.6799], ["I", "1a", 0.5803, 0.8934, 0.218], ["I", "1a", 0.749, 0.4115, 0.7442], ["I", "1a", 0.9072, 0.2458, 0.2683]], "relaxed_in": "r²SCAN+rVV10", "starting_structure": "a calculated one from the Alexandria database"}, "values": {"magnetic_order": "antiferromagnetic", "kind_of_order_is_decided_in_this_method": true, "net_moment_μB_per_formula_unit": 0.0, "site_moments_μB": {"Te": [0.32, -0.32], "I3": [0.05, -0.05], "I6": [0.07, -0.07]}, "with_spin_orbit": {"sizes_of_spin_moments_μB": {"Te": 0.3}}, "without_it_on_the_same_k_points": {"sizes_of_spin_moments_μB": {"Te": 0.33}}, "list_of_orders": [{"order": "the ground state's order (spins opposed in all of the Te–Te pairs at 7.34 Å, none at 7.87 Å and all at 8.20 Å)", "energy_meV_per_magnetic_atom": -29}, {"order": "spins opposed in none of the Te–Te pairs at 7.34 Å, all at 7.87 Å and none at 8.20 Å", "energy_meV_per_magnetic_atom": -27}, {"order": "spins opposed in all of the Te–Te pairs at 7.34 Å, all at 7.87 Å and none at 8.20 Å", "energy_meV_per_magnetic_atom": -24}, {"order": "spins opposed in none of the Te–Te pairs at 7.34 Å, none at 7.87 Å and all at 8.20 Å", "energy_meV_per_magnetic_atom": -23}, {"order": "parallel spins", "energy_meV_per_magnetic_atom": 0}]}, "ground_state": {"method": "r²SCAN+rVV10", "program": "dft", "energy_above_hull_meV_per_atom": 98}, "notes_on_the_results": {"notes": ["By their coarse meshes of k-points, the list's energies can be several meV off.", "Spins are opposed in all of the Te–Te pairs at 7.35 Å and in none at 7.86 Å. The spins form alternating (101) layers, 5.6 Å apart. With its spins parallel, the net moment is 0.94 μB per formula unit, which counts the spin outside the spheres too.", "This is the lowest state found from nine collinear starts. The list's distances and energies, per Te, are from rougher runs with fewer k-points, on the structure relaxed from parallel spins. With the two compared states relaxed and with the full k-points, this state lies 30 meV per Te below parallel spins. The list leaves out further states, from −6.2 up. In the list, the state at 0 is a metal."]}}